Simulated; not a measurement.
{"formula": "Al4Sb3As", "space_group": "P-43m", "property": "Seebeck coefficient against doping and temperature", "of": {"carriers": "electrons"}, "method": {"name": "Boltzmann equation at a constant relaxation time, on r²SCAN's bands with spin–orbit coupling and without rVV10", "program": "The DFT code and BoltzTraP2 26.3.1", "known_error": "In our tests on 18 doped crystals with gaps under 1 eV in r²SCAN, it missed 76 measured coefficients by 24 μV/K in the median, and nine in ten by under 100."}, "notes": ["BoltzTraP2 interpolated the bands from 97 k-points that symmetry leaves distinct, and misses further points near the edges by about 1 meV.", "Each mass is that of one parabolic band with as many electrons and the same conductivity or Seebeck coefficient.", "While one sign of carrier conducts, the coefficient depends on how the relaxation time changes with energy, and not on its length. The second set of values has scattering in proportion to the density of states, which in doped crystals missed measurements by more, nearly always falling short, and sometimes had the wrong sign.", "Doping only moves the Fermi level in the static crystal's bands, which is crude at 10²¹ per cm³. Phonon drag and polarons are left out, and whether the crystal can be so doped or so heated isn't calculated.", "The remaining notes are on the crystal's structure and ground state.", "Without spin–orbit coupling, a narrow gap in r²SCAN+rVV10 of a compound of Sb, Te, Hg or Tl can be too wide as well as too narrow.", "With spin–orbit coupling a gap in r²SCAN+rVV10 is usually too narrow, so it needn't be nearer the real one than the gap without."], "caution": "Some of these results are doubtful; see the notes after them.", "values": {"net_doping_per_cm3": [1e+18, 1e+19, 1e+20, 1e+21], "seebeck_coefficient_microvolt_per_K": {"300 K": [-286, -121, -70, null], "600 K": [-414, -236, -138, null], "900 K": [-523, -340, -200, -106]}, "seebeck_coefficient_with_scattering_by_density_of_states_microvolt_per_K": {"300 K": [-231, -68, 17, null], "600 K": [-317, -131, -6, null], "900 K": [-386, -196, -45, -30]}, "conductivity_over_relaxation_time_1e18_per_ohm_m_s": {"300 K": [0.14, 1.3, 9.4, null], "600 K": [0.12, 1.1, 8.9, null], "900 K": [0.1, 0.96, 8.2, 62]}, "undoped_seebeck_coefficient_microvolt_per_K": {"600 K": -287, "900 K": -182}, "undoped_seebeck_coefficient_with_scattering_by_density_of_states_microvolt_per_K": {"600 K": -742, "900 K": -471}, "undoped_conductivity_over_relaxation_time_1e18_per_ohm_m_s": {"600 K": 0.00023, "900 K": 0.011}, "undoped_carriers_of_each_sign_per_cm3": {"600 K": 1300000000000000.0, "900 K": 7.3e+16}, "fermi_level_above_the_conduction_band_bottom_eV": {"300 K": [-0.02, 0.07, 0.25, null], "600 K": [-0.1, 0.03, 0.22, null], "900 K": [-0.23, -0.05, 0.17, 0.49]}, "conductivity_mass_in_electron_masses": {"300 K": [0.2, 0.21, 0.3, null], "600 K": [0.23, 0.25, 0.32, null], "900 K": [0.28, 0.29, 0.35, 0.46]}, "seebeck_mass_in_electron_masses": {"300 K": [0.2, 0.21, 0.52, null], "600 K": [0.27, 0.3, 0.58, null], "900 K": [0.44, 0.47, 0.69, 1.3]}, "highest_power_factor_over_relaxation_time_1e10_W_per_m_K2_s": {"300 K": 7.7, "600 K": 32, "900 K": 69}, "doping_at_that_power_factor_per_cm3": {"300 K": 5e+20, "600 K": 1e+21, "900 K": 1e+21}, "seebeck_coefficient_at_that_power_factor_microvolt_per_K": {"300 K": -47, "600 K": -72, "900 K": -106}, "with_a_coefficient_of_at_least_100_microvolt_per_K": {"highest_power_factor_over_relaxation_time_1e10_W_per_m_K2_s": {"300 K": 2.0, "600 K": 27}, "doping_at_that_power_factor_per_cm3": {"300 K": 2e+19, "600 K": 4e+20}, "seebeck_coefficient_at_that_power_factor_microvolt_per_K": {"300 K": -100, "600 K": -100}}, "gap_of_these_bands_eV": 0.99}, "structure": {"cell": {"a": 6.035}, "sites": [["Al", "4e", 0.2402, 0.2402, 0.2402], ["Sb", "3c", 0, 0.5, 0.5], ["As", "1a", 0, 0, 0]], "relaxed_in": "r²SCAN+rVV10", "starting_structure": "an ordered model of a disordered alloy, made by putting other elements into a structure from the Materials Project or the Crystallography Open Database and relaxing it with the learned potential PET-OMat"}, "ground_state": {"method": "r²SCAN+rVV10", "program": "dft", "energy_above_hull_meV_per_atom": 25, "magnetic_order": "none"}, "notes_on_the_results": {"notes": ["The bands have a gap of 0.99 eV, against a gap of 1.17 eV without spin–orbit coupling.", "Within 0.3 eV of their bottom, the conduction bands have minima at R (one valley), at Γ (one valley, 0.14 eV higher) and at Γ (one valley, shared by 2 bands, 0.24 eV higher). Valleys with a barrier of under 15 meV between them count as one.", "The undoped values hang on the gap, and the coefficient above all on the assumption that electrons and holes have the same relaxation time. At 600 and 900 K they hold only for a perfect crystal, since a real one's defects can outnumber so few carriers. At 300 K the gap is too wide for the sums to give them.", "A null Seebeck coefficient at one doping is where the Fermi level would lie over 0.5 eV beyond the gap, which wasn't calculated.", "The highest power factor is sought among the dopings of 10¹⁷ to 10²¹ per cm³ that give the coefficient the carriers' own sign, and leave the Fermi level within 0.5 eV of the gap. At 600 and 900 K it is still rising at one of those limits. At 300 and 600 K its coefficient is under 100 μV/K in size, so the carriers' own conduction of heat would leave a poor thermoelectric."]}, "run_times": {"this_property": ["r²SCAN single point, 2 runs (8 atoms): 6 s (54 k-points) and 7 s (256 k-points) on 4 vCPUs (AMD EPYC).", "r²SCAN single point with band energies, 2 runs (8 atoms, 54 k-points): 5 s (bands at 4 k-points) and 6 s (bands at 19 k-points) on 4 vCPUs (AMD EPYC).", "r²SCAN+SOC single point with band energies, 3 runs (8 atoms, 54 k-points): from 10 s (bands at 19 k-points) to 18 s (bands at 51 k-points) on 16 vCPUs, summing to 42 s.", "r²SCAN+SOC single point with band energies (8 atoms, 54 k-points, bands at 2 k-points): 9 s on 4 vCPUs (AMD EPYC).", "BoltzTraP2, band interpolation and Boltzmann transport (8 atoms, 22 bands, 97 irreducible k-points): 9 s on 4 vCPUs (Intel Xeon).", "BoltzTraP2, band interpolation and search for valleys (8 atoms, 22 bands, 97 irreducible k-points): 6 s on 4 vCPUs (Intel Xeon).", "Together these used 14 vCPU-minutes."]}}